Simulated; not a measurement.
{"formula": "AgGaOS", "space_group": "P2_1/c", "property": "electric field gradients and quadrupole couplings", "method": {"name": "r²SCAN", "program": "dft", "known_error": "In our tests on 74 crystals, 83 quadrupole couplings of various elements lay typically 10% from the measured ones, and within 25% four times in five, though small ones can be far off."}, "notes": ["The gradients are for atoms at rest. Vzz is the tensor's principal value of largest size. A coupling is the size of eQVzz/h, for the isotope's tabulated quadrupole moment Q (Stone, IAEA, INDC(NDS)-0833, 2021).", "The remaining notes are on the crystal's structure and ground state.", "r²SCAN puts Cu's and Ag's filled d levels too high, so such a compound's gap is typically 0.6 to 1.1 eV too narrow, and can close."], "caution": "The crystal's structure or ground state is in some doubt; see the notes after the results.", "values": {"sites": {"Ag": {"Vzz_1e21_V_per_m2": 13.1, "asymmetry": 0.71}, "Ga": {"Vzz_1e21_V_per_m2": 7.37, "asymmetry": 0.75, "Vzz_axis": "at 82° to its shortest bond (to O)", "isotope": "69Ga", "quadrupole_coupling_size_MHz": 30.5, "highest_NQR_line_MHz": 16.6}, "O": {"Vzz_1e21_V_per_m2": -8.99, "asymmetry": 0.27, "isotope": "17O", "quadrupole_coupling_size_MHz": 5.56, "highest_NQR_line_MHz": 1.65}, "S": {"Vzz_1e21_V_per_m2": 8.78, "asymmetry": 0.68, "isotope": "33S", "quadrupole_coupling_size_MHz": 14.7, "highest_NQR_line_MHz": 7.91}}}, "structure": {"cell": {"a": 9.218, "b": 5.508, "c": 5.834, "beta": 98.09}, "sites": [["Ag", "4e", 0.0398, 0.2183, 0.3365], ["Ga", "4e", 0.3992, 0.0887, 0.3128], ["O", "4e", 0.4578, 0.1626, 0.6294], ["S", "4e", 0.1906, 0.5384, 0.6181]], "relaxed_in": "r²SCAN", "starting_structure": "a calculated one from the Open Quantum Materials Database"}, "ground_state": {"method": "r²SCAN", "program": "dft", "energy_above_hull_meV_per_atom": 103, "magnetic_order": "none"}, "notes_on_the_results": {"notes": ["By Löwdin's projections, Ga's p orbital along the axis of Vzz holds 0.41 electrons, and the two across it 0.46 each on average. These counts move charge from anions to cations, so they compare only between sites with like neighbours, and to about 0.03 electron. In our tests an imbalance of under 0.2 electron followed the gradient poorly.", "The remaining notes are on the crystal's structure and ground state.", "The crystal's relaxation began in space group P2_1 with 16 atoms in the primitive cell, and ended within 0.03 Å of the higher symmetry of space group P2_1/c.", "Started from a learned potential's guess instead, DFT relaxes the crystal into another form, with space group P2_1/c and 18.66 Å³ per atom, which is 7 meV per atom lower, and which the energy above the hull doesn't count."]}, "run_times": {"this_property": ["r²SCAN single point with electric field gradients (16 atoms, 150 k-points): 9 s on 16 vCPUs (AMD EPYC).", "r²SCAN single point (16 atoms, 150 k-points): 13 s on 16 vCPUs (AMD EPYC).", "Together these used 5.9 vCPU-minutes."]}}